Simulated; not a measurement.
{"formula": "ZrTeSe", "space_group": "C2/m", "property": "band gap", "method": {"name": "HSE06, without phonons or spin–orbit coupling, but for the values that name the coupling", "program": "dft", "known_error": "In our tests on 27 semiconductors to which it gave under 1 eV, HSE06 missed the measured gap by 0.2 eV on average."}, "notes": ["The change that spin–orbit coupling makes to the gap is from HSE06 made self-consistent with it.", "In our tests on 16 gaps under 4 eV, HSE06 with the coupling was 0.2 eV narrower than measured on average, and it can be 1 eV narrower in an ionic crystal.", "Coordinates of k are in the reciprocal axes of the conventional cell."], "caution": "Some of these results are doubtful; see the notes after them.", "values": {"band_gap_eV": 0.18, "gap_type": "indirect", "valence_top_at": "Γ", "conduction_bottom_at": "zone-boundary point k = (0.5, 0.5, −0.5)", "least_direct_gap_eV": 0.44, "least_direct_gap_at": "Γ", "band_gap_with_spin_orbit_eV": 0.0}, "structure": {"cell": {"a": 14.505, "b": 3.894, "c": 6.737, "beta": 115.69}, "sites": [["Zr", "4i", 0.2497, 0, 0.259], ["Te", "4i", 0.1119, 0, 0.7909], ["Se", "4i", 0.3667, 0, 0.6963]], "relaxed_in": "r²SCAN+rVV10", "starting_structure": "a calculated one from the Alexandria database"}, "ground_state": {"method": "r²SCAN+rVV10", "program": "dft", "energy_above_hull_meV_per_atom": 3, "band_gap_eV": 0.0, "band_gap_with_spin_orbit_eV": 0.0, "magnetic_order": "none"}, "notes_on_the_results": {"notes": ["With the coupling, any gap is under 0.05 eV.", "The remaining notes are on the crystal's structure and ground state.", "The ground state's bands, in r²SCAN+rVV10, touch or overlap only slightly, and that functional can close a real gap.", "Spin–orbit coupling takes the ground state's density of states at the Fermi level from 0.04 to 0.07 per eV per atom."]}, "run_times": {"this_property": ["HSE06 single point with band energies, 8 runs (6 atoms): from 15 s (72 k-points, bands at 5 k-points) to 21 s (80 k-points, bands at 10 k-points) on 16 vCPUs (AMD EPYC), summing to 2.4 min.", "HSE06+SOC single point (6 atoms, 72 k-points): 89 s on 16 vCPUs (AMD EPYC).", "Together these used 62 vCPU-minutes."]}}